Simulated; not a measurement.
{"material": "amorphous Si₄₁N₃₀C₂₉ at 2.625 g/cm³", "family": "covalent amorphous films", "design": {"base": "Si", "second": "C", "second_percent": 29, "third": "N", "third_percent": 30, "fourth": null, "fourth_percent": 0, "packing": 91}, "nominal_atomic_percent": {"C": 29.0, "N": 30.0, "Si": 41.0}, "method": "One cell of this glass, which learned potentials quenched from the melt and DFT then relaxed. One cell's values scatter about the glass's. Springs hindered gas molecules from forming while it was hot, and where there is Si they also hinder any O from bonding to C or H. The density is an input. So fast a quench leaves far more dangling bonds than a real film has, and the composition may really crystallise or unmix. VASP then calculated the cells in r²SCAN+rVV10 at one k-point, without spin. A cell counts as relaxed if no force is over 0.15 eV/Å. A learned potential proposes how the ions follow a strain or a field, and directions in which it slides are pinned. That can leave one cell's modulus a fifth too high. The moduli are Voigt's averages, an upper bound. Neighbours are counted within 0.4 Å of the sum of their covalent radii but not across four-membered rings, and their means are over the atoms other than hydrogen. The mean bond length averages each kind of bond's median, and leaves out bonds to hydrogen. The formation energy is from the elements' crystals and molecules, whose runs had their own cutoff and k-meshes, with no correction. The electrons' responses are plain r²SCAN's. The spectrum is of independent electrons on a finer mesh, with the empty bands raised by HSE06's shift. The index is at 633 nm, from ε∞ in a finite field, with that spectrum's dispersion. A defect's absorption can pull a cell's index below √ε∞.", "check_against_measurements": {"summary": "Against measurements on deposited films, at their measured densities, this method's mean error, and its root-mean-square error in a change, were: Young's modulus 15% high and 31% (9 cases, and 4 with no value); index 31% high and 76% (10 cases, and 7 with no value); dielectric constant κ 4% low and 23% (13 cases, and 1 with no value). Over amorphous materials of all sorts, they were 1% high and 2% for 50 bond lengths, and 1% high and 13% for 53 coordination numbers. The index did no better than predicting no change. No formation energy or thermal conductivity was compared.", "properties": {"Young's modulus": {"bar": "missed, with an error in a change of 31%, against a bar of 22% and 143% for predicting no change", "least_change_taken_as_resolved": "37%"}, "dielectric constant κ": {"bar": "missed, with an error in a change of 23%, against a bar of 15% and 40% for predicting no change", "least_change_taken_as_resolved": "27%"}, "mean bond length": {"bar": "missed, with an error in a change of 2.7% among films, against a bar of 2% and 22% for predicting no change", "least_change_taken_as_resolved": "4%"}, "mean coordination number": {"bar": "missed, with an error in a change of 13% (15% among films), against a bar of 10% and 69% for predicting no change", "least_change_taken_as_resolved": "17%"}}, "failed": {"refractive index": "an error in a change of 76%, against a bar of 3.5% and 18% for predicting no change"}}, "atoms_in_the_cell": {"C": 29, "N": 30, "Si": 41}, "density_g_per_cm3": 2.625, "youngs_modulus_gpa": 229.843, "mean_coordination": 3.5, "mean_bond_length_angstrom": 1.811, "formation_energy_ev_per_atom": -0.312, "pressure_gpa": -8.257, "bulk_modulus_gpa": 125.33, "shear_modulus_gpa": 96.221, "failures": [], "structure_from_the_learned_potential": {"cubic_cell_side_angstrom": 10.669, "positions_angstrom": {"C": [[9.58, 2.272, 1.381], [9.683, 1.288, 4.271], [4.492, 5.552, 4.288], [10.454, 1.607, 5.55], [3.716, 4.498, 3.989], [1.984, 0.335, 7.142], [0.777, 6.77, 8.009], [3.906, 2.872, 7.069], [9.451, 5.357, 8.638], [0.143, 5.333, 3.352], [6.509, 0.964, 4.221], [9.177, 9.789, 6.627], [1.172, 4.78, 2.891], [9.707, 8.239, 9.254], [10.23, 6.802, 8.66], [6.194, 9.815, 6.501], [8.18, 8.746, 9.181], [5.924, 10.089, 1.671], [3.104, 5.388, 0.815], [9.091, 10.056, 1.172], [10.232, 2.547, 0.346], [5.323, 2.332, 7.049], [5.17, 6.626, 4.652], [8.114, 3.488, 3.605], [10.489, 4.081, 8.297], [7.968, 7.316, 6.17], [1.396, 9.935, 8.012], [9.62, 0.84, 8.762], [2.857, 5.202, 10.286]], "N": [[8.228, 4.859, 0.937], [4.564, 2.738, 9.964], [6.606, 0.627, 9.895], [7.021, 4.785, 7.073], [4.69, 9.277, 4.205], [7.321, 3.296, 9.325], [1.28, 0.397, 2.417], [5.517, 8.677, 9.766], [6.553, 2.414, 1.39], [7.335, 7.629, 1.143], [10.482, 8.107, 4.541], [7.811, 1.915, 6.441], [3.607, 0.135, 10.36], [7.551, 8.776, 3.884], [2.515, 8.087, 5.866], [8.154, 6.213, 3.477], [1.628, 4.128, 6.363], [4.911, 9.156, 6.839], [3.076, 8.302, 8.86], [1.667, 8.217, 3.056], [1.889, 2.107, 9.417], [4.882, 6.736, 7.578], [2.682, 2.699, 1.569], [9.995, 7.291, 1.605], [2.371, 1.964, 4.556], [6.825, 6.106, 9.517], [9.491, 4.796, 5.766], [2.804, 4.863, 9.005], [4.13, 0.889, 2.655], [1.311, 9.127, 0.373]], "Si": [[0.109, 2.404, 9.318], [10.291, 9.776, 8.202], [2.824, 4.323, 2.241], [5.822, 1.173, 2.475], [2.576, 1.535, 2.864], [0.235, 7.257, 3.067], [5.835, 5.553, 8.164], [9.242, 0.948, 6.872], [7.98, 3.34, 1.85], [4.28, 9.818, 2.6], [4.668, 8.195, 8.32], [7.026, 7.034, 4.521], [4.254, 8.161, 5.516], [8.013, 1.969, 4.508], [10.187, 0.774, 2.476], [1.444, 0.671, 5.429], [2.022, 9.474, 1.944], [8.408, 6.423, 1.744], [9.081, 4.868, 4.1], [2.968, 3.401, 5.428], [10.27, 8.63, 0.446], [10.62, 3.607, 6.367], [8.006, 4.875, 9.839], [6.25, 2.301, 10.302], [6.29, 9.842, 4.586], [1.421, 8.885, 4.711], [1.424, 5.012, 7.907], [2.66, 1.737, 7.879], [6.166, 1.062, 6.182], [6.873, 3.137, 7.525], [6.919, 7.717, 10.11], [3.157, 1.95, 10.646], [1.942, 8.169, 7.55], [4.286, 3.903, 8.62], [8.496, 5.645, 6.92], [9.047, 8.554, 5.257], [8.275, 10.639, 9.948], [7.532, 9.171, 1.96], [2.354, 9.635, 9.695], [7.666, 8.905, 7.297], [5.343, 10.213, 10.534]]}}, "structure_relaxed_by_dft": {"cubic_cell_side_angstrom": 10.669, "positions_angstrom": {"C": [[9.566, 2.313, 1.426], [9.681, 1.191, 4.241], [4.503, 5.579, 4.29], [10.448, 1.635, 5.571], [3.72, 4.537, 3.99], [1.998, 0.347, 7.15], [0.788, 6.765, 8.007], [3.904, 2.889, 7.068], [9.458, 5.348, 8.631], [0.116, 5.301, 3.326], [6.512, 0.954, 4.203], [9.179, 9.784, 6.629], [1.152, 4.795, 2.842], [9.708, 8.231, 9.259], [10.246, 6.788, 8.667], [6.208, 9.814, 6.488], [8.178, 8.731, 9.19], [5.927, 10.083, 1.659], [3.098, 5.463, 0.817], [9.11, 10.065, 1.188], [10.22, 2.55, 0.376], [5.314, 2.353, 7.024], [5.179, 6.648, 4.674], [8.031, 3.494, 3.631], [10.481, 4.057, 8.285], [7.989, 7.309, 6.177], [1.386, 9.939, 8.013], [9.611, 0.835, 8.771], [2.839, 5.239, 10.287]], "N": [[8.216, 4.865, 0.946], [4.565, 2.737, 9.97], [6.611, 0.622, 9.89], [7.018, 4.789, 7.075], [4.697, 9.276, 4.191], [7.326, 3.292, 9.316], [1.317, 0.389, 2.406], [5.526, 8.667, 9.759], [6.552, 2.407, 1.376], [7.351, 7.628, 1.141], [10.485, 8.048, 4.569], [7.799, 1.905, 6.428], [3.617, 0.131, 10.363], [7.552, 8.764, 3.885], [2.504, 8.1, 5.859], [8.18, 6.224, 3.483], [1.631, 4.154, 6.338], [4.904, 9.171, 6.83], [3.087, 8.295, 8.863], [1.661, 8.236, 3.057], [1.873, 2.084, 9.457], [4.894, 6.737, 7.568], [2.692, 2.721, 1.584], [9.998, 7.288, 1.608], [2.373, 1.987, 4.559], [6.823, 6.092, 9.524], [9.502, 4.787, 5.761], [2.79, 4.852, 9.024], [4.129, 0.891, 2.638], [1.316, 9.131, 0.366]], "Si": [[0.098, 2.38, 9.33], [10.279, 9.761, 8.201], [2.848, 4.35, 2.214], [5.827, 1.172, 2.463], [2.582, 1.548, 2.874], [0.232, 7.262, 3.07], [5.84, 5.551, 8.159], [9.232, 0.943, 6.877], [7.957, 3.354, 1.868], [4.295, 9.819, 2.591], [4.674, 8.199, 8.306], [7.055, 7.029, 4.54], [4.24, 8.188, 5.514], [8.037, 1.931, 4.49], [10.194, 0.716, 2.504], [1.43, 0.715, 5.455], [2.035, 9.481, 1.922], [8.416, 6.421, 1.751], [9.042, 4.842, 4.11], [2.984, 3.421, 5.448], [10.27, 8.635, 0.447], [10.633, 3.576, 6.34], [8.016, 4.859, 9.841], [6.259, 2.298, 10.285], [6.3, 9.845, 4.581], [1.393, 8.894, 4.717], [1.408, 4.996, 7.896], [2.613, 1.771, 7.882], [6.143, 1.074, 6.175], [6.865, 3.135, 7.512], [6.917, 7.702, 10.113], [3.156, 1.939, 10.657], [1.947, 8.177, 7.552], [4.277, 3.893, 8.627], [8.506, 5.634, 6.915], [9.057, 8.558, 5.267], [8.277, 10.638, 9.942], [7.541, 9.173, 1.958], [2.362, 9.64, 9.681], [7.662, 8.89, 7.298], [5.351, 10.202, 10.525]]}}, "run_times": ["melt and quenches on learned NEPs in LAMMPS, and an anneal on PET-MAD-S 1.6, 6 runs (100 atoms): 2,504 to 2,567 s each on 4 vCPUs (Intel Xeon).", "r²SCAN+rVV10 relaxation in VASP, 6 runs (100 atoms): 392 to 2,098 s each on 16 vCPUs (AMD EPYC, Intel Xeon).", "r²SCAN response to a field in VASP, with no result, 3 runs: 55 to 81 s each on 16 vCPUs (AMD EPYC, Intel Xeon).", "r²SCAN+rVV10 elastic constants in VASP, 6 runs (100 atoms): 681 to 1,003 s each on 16 vCPUs (AMD EPYC, Intel Xeon).", "HSE06 levels in VASP, 4 runs (100 atoms): 83 to 615 s each on 16 vCPUs (Intel Xeon).", "r²SCAN optical spectrum in VASP, 4 runs (100 atoms): 506 to 806 s each on 16 vCPUs (AMD EPYC, Intel Xeon).", "r²SCAN response to a field in VASP (100 atoms): 2,026 s on 16 vCPUs (AMD EPYC).", "r²SCAN+rVV10 force constants in VASP (100 atoms): 851 s on 16 vCPUs (AMD EPYC)."]}